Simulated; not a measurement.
{"property": "core-level binding energies and their shifts (XPS)", "surface": "amorphous InGaZnO₄ with 6.9 OH per nm²", "species": "ZnEt2 (diethylzinc), adsorbed whole. Its Zn is bonded to 1 O of the surface.", "structure_from": "r²SCAN+rVV10 in our DFT code relaxed it, after a search with a learned potential. It's the lowest structure found in which the adsorbate stays whole, and its reactions, which may lead lower, weren't searched for. In that functional it lies at -1.29 eV from the clean slab and the free adsorbate.", "series": ["Core levels after adsorption of compounds of Zn on amorphous InGaZnO₄ with 6.9 OH per nm², changing the ligands", "Core levels after adsorption of ZnEt2 on hydroxylated amorphous oxides, changing the oxide"], "slab": "The slab was cut from a glass that the learned potential PET-MAD-S 1.6 quenched from the melt, and that r²SCAN+rVV10 relaxed to zero stress. Its lower part is held, and carries three split water molecules. That potential placed the water, and annealed the slab, and r²SCAN+rVV10 then chose among several forms. The cell holds 2 copies of that patch, and the counts and areas in its description are for one. Here its cell has 110 O, 25 Zn, 24 In, 24 Ga, 38 H and 4 C in all, on 2.33 nm², which makes 0.43 of the added species per nm². This is one patch of 1.2 nm² of one glass, whose sites differ from each other and from other patches'. The clean face is metastable, as a rearranged form of a slab of 105 atoms lies about 0.4 eV lower in r²SCAN+rVV10.", "definition": "A binding energy is the energy that takes one electron out of that atom's core shell, with the other electrons relaxed and the nuclei held, as in the main line of an X-ray photoelectron spectrum (XPS). It counts from the clean face's vacuum level, with the substrate's own lines held where they are on the clean face, as spectra are aligned in practice. A measured spectrum counts from the sample's Fermi level, and so lies several eV lower, so it's the distances between the lines here, the substrate's included, that compare with one. A shift is this line less the other, so that a positive one is a higher binding energy. Its initial-state part is the change in the depth of the shell's Kohn–Sham level without a hole, and its final-state part is the rest, which is negative where the hole is better screened. Satellites, multiplets and vibrations are left out.", "method": "Plane-wave PAW DFT in VASP 6.6.1, in r²SCAN, HSE06 and PBEsol, all on that one structure, with a cutoff of 450 eV, real-space projectors, Gaussian smearing of 0.05 eV, the Γ point, and the Coulomb kernel cut off across the vacuum. The PAW files are O, Zn, In_d, Ga_d, H and C. Each energy is the difference of two self-consistent total energies, with and without the hole (ΔSCF). The hole is spherical and has no spin, and the rest of the core is frozen. The runs have no spin. The electron leaves the slab. Our own classical correction turns the thin slab, with a hole in every cell, into a thick solid with one hole. It treats the hole as a charge in a layered dielectric (after Komsa and Pasquarello, Phys. Rev. Lett. 110, 095505, 2013), whose permittivity is the slab's own answer to a field in r²SCAN. With a hole the bands' fillings are held, with few or no empty bands, so VASP's warnings of too few bands and of their order are expected. The energy is minimised until a step gains under 3 meV, or for at most 16 steps (twice, if those still gain over 30), in PBEsol from the ground state's orbitals, and then in each other functional from the last one's. That aims at the state which grows out of the ground state, though where the hole pulls an empty level down, electrons can drift into it. Charges are Bader's, from critic2, and count the hole's own. They're only a rough guide to a shift, since a hole makes its atom's basin swell, and the border between two atoms of one element moves easily. So a species' gain of Bader electrons overstates what the hole draws from the slab, most of all where its atom is bonded to the surface. A bond here is a distance within about 0.4 Å of the sum of two covalent radii.", "scale": "The calculation gives only differences, so each functional is made to match one measured line of each element, which no shift depends on: Zn 2p3/2 at 1021.8 eV from the Fermi level in zinc (as given by the X-Ray Data Booklet), with HSE06 made to match r²SCAN on ZnMe2 gas instead; C 1s at 290.84 eV in CH4 gas (as given by Wang and Chong, 2025); O 1s at 539.9 eV in H2O gas (as given by Ozaki et al., 2016); Ga 2p3/2 at 1116.4 eV from the Fermi level in gallium (as given by the X-Ray Data Booklet), with HSE06 made to match r²SCAN on GaMe3 gas instead; In 3d5/2 at 443.9 eV from the Fermi level in indium (as given by the X-Ray Data Booklet), with HSE06 made to match r²SCAN on InMe3 gas instead. ", "known_errors": "Our lab check was on OH, water and small molecules on oxides, half of them on TiO₂. r²SCAN missed 14 measured shifts between two lines of one element in one sample by 0.30 eV on average, or 11% of their mean size (HSE06 by 0.31 eV and PBEsol by 0.29 eV), and by 1.1 at most, and had the right sign in 14 of the 14 of 0.2 eV or more. It missed 4 distances between lines of unlike elements by 0.34 eV on average, or 0.16% (HSE06 by 0.26 eV and PBEsol by 0.53 eV), and by 0.5 at most. That met our own marks. It had no case like this one, with such a species on this sort of substrate, so these values' errors may be larger. The scale of Zn, Ga and In is set in a metallic crystal, and carries over to other materials less well. On such scales r²SCAN's binding energies of gases were off from measurements by -0.1 to +0.1 eV for Sn, -1.2 to -0.3 eV for Ti, -1.1 to -0.3 eV for Cr, +0.3 to +0.4 eV for Fe and +0.2 to +0.9 eV for Co (at most 0.3%), and no other element was tested. A distance between such a line and another element's has that error too, and shifts between like compounds should be surer. On the molecules by which we chose the PAW files, r²SCAN's shifts differed on average from those of all-electron PySCF, whose whole core relaxes, by 0.14 eV for Zn (6%; 3 molecules; 0.29 eV in the final-state part alone), 0.05 eV for C (1%; 10 molecules; 0.03 eV in the final-state part alone), 0.03 eV for O (2%; 8 molecules; 0.05 eV in the final-state part alone), 0.04 eV for Ga (2%; 4 molecules; 0.29 eV in the final-state part alone) and 0.04 eV for In (2%; 3 molecules; 0.08 eV in the final-state part alone). In tests on a few insulators and semiconductors, a line moved by 0.03 eV on average and 0.16 at most with the holes twice as far apart, at the same coverage (21 holes, in PBEsol); by 0.03 eV on average and 0.10 at most with a thicker slab (9 holes, in PBEsol); by 0.01 eV on average and 0.08 at most with a finer k-mesh (15 holes, in PBEsol); by 0.03 eV on average and 0.13 at most with a cutoff of 600 eV and exact projectors (9 holes, in r²SCAN). Between our thin slabs of one compound, the distance of the substrate's own lines from each other varies by up to about 0.4 eV (0.7 in SrTiO₃). No shift of a surface species from a free molecule was checked against measurements, and such a one also has the error of the face's vacuum level. The lines are for this coverage, and include the field of the species in the other cells. In three PBEsol tests outside metals, a quarter of the coverage moved a line by 0.14 to 0.37 eV, or 14 to 27% of the species' change to the vacuum level. A line also depends on its structure: bonds 0.02 Å shorter moved one molecule's Hf 4f by 0.22 eV.", "substrate": {"about": "Its own lines are of a hole on one atom near the clean slab's middle, which is only 5 Å under its outermost atoms, moved by their initial-state shifts to the mean of that element's atoms there.", "binding_energy_eV": {"In 3d5/2": {"r²SCAN": 448.97, "HSE06": 449.05, "PBEsol": 448.82}, "Ga 2p3/2": {"r²SCAN": 1121.72, "HSE06": 1121.84, "PBEsol": 1121.49}, "Zn 2p3/2": {"r²SCAN": 1025.85, "HSE06": 1025.97, "PBEsol": 1025.75}, "O 1s": {"r²SCAN": 534.55, "HSE06": 534.54, "PBEsol": 534.64}}, "standard_deviation_of_those_atoms'_levels_in_r²SCAN_eV": {"In": 0.35, "Ga": 0.36, "Zn": 0.21, "O": 0.43}, "electronic_permittivity_in_the_slab's_middle_in_r²SCAN": 3.9, "change_of_the_vacuum_level_from_the_clean_face's_in_r²SCAN_eV": 0.01}, "lines": [{"line": "Zn 2p3/2", "atom": "Zn1", "which_is": "Zn in ZnEt2, bonded to 2 C, and to O of the surface", "atoms_like_it_with_itself": 1, "bond_lengths_ang": {"C": [1.96, 1.97], "surface O": [2.13]}, "height_over_the_clean_face's_outermost_heavy_atom_ang": 0.6, "binding_energy_eV": {"r²SCAN": 1026.44, "HSE06": 1026.47, "PBEsol": 1026.33}, "shifts": [{"from": "the substrate's own line", "eV": {"r²SCAN": 0.59, "HSE06": 0.5, "PBEsol": 0.58}, "initial-state_part_in_r²SCAN_eV": 0.75, "final-state_part_in_r²SCAN_eV": -0.16}, {"from": "free ZnEt2's Zn bonded to 2 C", "eV": {"r²SCAN": -1.98, "HSE06": -1.94, "PBEsol": -2.04}, "initial-state_part_in_r²SCAN_eV": -0.88, "final-state_part_in_r²SCAN_eV": -1.1}], "in_r²SCAN": {"bader_charge_without_and_with_the_hole_e": [0.86, 1.42], "species'_gain_of_bader_electrons_with_the_hole": 0.15, "correction_for_the_hole's_images_already_included_eV": 1.72}}, {"line": "C 1s", "atom": "C2", "which_is": "C in ZnEt2, bonded to 2 H, C and Zn", "atoms_like_it_with_itself": 2, "bond_lengths_ang": {"H": [1.1, 1.1], "C": [1.53], "Zn": [1.96]}, "height_over_the_clean_face's_outermost_heavy_atom_ang": 0.8, "binding_energy_eV": {"r²SCAN": 288.22, "HSE06": 288.27, "PBEsol": 288.29}, "shifts": [{"from": "free ZnEt2's C bonded to 2 H, C and Zn", "eV": {"r²SCAN": -1.24, "HSE06": -1.2, "PBEsol": -1.32}, "initial-state_part_in_r²SCAN_eV": -0.14, "final-state_part_in_r²SCAN_eV": -1.1}], "in_r²SCAN": {"bader_charge_without_and_with_the_hole_e": [-0.32, -1.11], "species'_gain_of_bader_electrons_with_the_hole": 0.12, "range_of_the_like_atoms'_initial-state_shifts_from_this_one_eV": [0.0, 0.09], "correction_for_the_hole's_images_already_included_eV": 1.74}}, {"line": "C 1s", "atom": "C3", "which_is": "C in ZnEt2, bonded to 3 H and C", "atoms_like_it_with_itself": 2, "bond_lengths_ang": {"H": [1.09, 1.1, 1.1], "C": [1.53]}, "height_over_the_clean_face's_outermost_heavy_atom_ang": -0.1, "binding_energy_eV": {"r²SCAN": 289.1, "HSE06": 289.14, "PBEsol": 289.05}, "shifts": [{"from": "free ZnEt2's C bonded to 3 H and C", "eV": {"r²SCAN": -1.27, "HSE06": -1.24, "PBEsol": -1.36}, "initial-state_part_in_r²SCAN_eV": -0.02, "final-state_part_in_r²SCAN_eV": -1.25}], "in_r²SCAN": {"bader_charge_without_and_with_the_hole_e": [0.0, -1.12], "species'_gain_of_bader_electrons_with_the_hole": 0.1, "correction_for_the_hole's_images_already_included_eV": 1.67}}, {"line": "O 1s", "atom": "O4", "which_is": "surface O bonded to H and Ga, and to Zn of the species", "atoms_like_it_with_itself": 1, "bond_lengths_ang": {"H": [0.98], "Ga": [1.81], "species Zn": [2.13]}, "hydrogen_bonds": ["donated to O, 1.94 Å from the H"], "height_over_the_clean_face's_outermost_heavy_atom_ang": 0.0, "binding_energy_eV": {"r²SCAN": 536.72, "HSE06": 536.72, "PBEsol": 536.67}, "shifts": [{"from": "the substrate's own line", "eV": {"r²SCAN": 2.17, "HSE06": 2.19, "PBEsol": 2.03}, "initial-state_part_in_r²SCAN_eV": 0.85, "final-state_part_in_r²SCAN_eV": 1.32}], "in_r²SCAN": {"bader_charge_without_and_with_the_hole_e": [-1.3, -0.86], "correction_for_the_hole's_images_already_included_eV": 1.65}}], "agreement_of_the_functionals": {"shifts_whose_sign_they_agree_on": 5, "shifts_whose_sign_they_disagree_on": 0, "their_mean_span": "0.12 eV, or 8% of the shifts' mean size"}, "clean_face's_top_atoms'_binding_energies_in_r²SCAN_eV": ["O bonded to H, Ga and In, 2.7 Å deep: 535.99", "O bonded to H, Ga and In, 0.3 Å deep: 537.20", "Zn bonded to 4 O, 1.8 Å deep: 1026.25", "O bonded to H and Ga, 0.0 Å deep: 536.09", "O bonded to H and Ga, 0.4 Å deep: 536.46", "O bonded to H and 2 Zn, 1.8 Å deep: 536.45", "O bonded to H, In and Zn, 0.5 Å deep: 535.83"], "structure": {"about": "In Å, with z along the outward normal. The atoms with lines are numbered, and the rest of the species and the slab's nearest atoms follow.", "cell_ang": [[15.487, 0.0, 0.0], [-0.102, 15.035, 0.0], [0.0, 0.0, 24.0]], "atoms": ["Zn1 0.00 0.00 0.00", "C2 0.15 -1.95 0.18", "C3 -0.42 2.90 -0.68", "O4 1.97 0.55 -0.58", "C -1.18 -2.71 0.09", "H -1.05 -3.78 0.30", "H -1.91 -2.33 0.81", "H -1.62 -2.62 -0.90", "H 0.87 -2.37 -0.53", "H 0.61 -2.12 1.16", "C -0.79 1.78 0.30", "H -0.79 2.72 -1.69", "H -0.83 3.87 -0.37", "H 0.67 3.00 -0.77", "H -0.37 2.02 1.29", "H -1.87 1.79 0.49", "H 2.25 1.48 -0.52", "Ga 3.10 -0.31 -1.71", "H -2.12 0.95 -1.14", "H 0.86 4.98 -1.58", "H -1.52 -5.86 -0.10", "H -3.92 -3.59 -0.57", "Ga 0.89 -2.43 -3.14", "H -1.11 4.99 -2.93", "O 3.27 3.07 -0.98", "O -0.68 -1.46 -3.15", "O -1.02 -6.25 -0.82", "O 2.52 -1.80 -2.62", "O -2.09 -4.14 -3.12", "O -2.70 0.69 -1.88", "O 0.62 5.26 -2.47", "O 1.00 -4.26 -2.72", "O -3.84 3.43 -0.98", "O -1.98 4.88 -3.37", "O 4.05 0.85 -2.79", "H -4.11 3.78 -0.13", "Zn -0.62 -5.18 -2.40", "H 3.62 3.85 -0.55", "H 3.62 -3.74 -0.15", "O -1.22 1.36 -4.49"]}, "run_times": ["the ground state of a slab in VASP, in PBEsol and then r²SCAN and then HSE06, with its answer to a field (225 atoms): 9,228 s on 16 vCPUs (Intel Xeon).", "a core hole of a slab in VASP, in PBEsol and then r²SCAN and then HSE06, 4 runs (225 atoms): 6,913 to 8,882 s each on 16 vCPUs (AMD EPYC, Intel Xeon)."]}